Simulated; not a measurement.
{"formula": "FeC3O3Se", "space_group": "P-1", "property": "Mössbauer parameters", "of": {"nucleus": "57Fe"}, "method": {"name": "r²SCAN+rVV10", "program": "dft", "known_error": "In our tests its isomer shifts missed 37 measured ones by 0.07 mm/s on average, and its splittings were typically a quarter off, but far more in FeSi, FeP and FeSe and where d orbitals are nearly degenerate."}, "notes": ["The parameters are for atoms at rest. Velocities are for the γ ray of 14.41 keV. The splitting has the sign of eQVzz, for the excited level's tabulated quadrupole moment Q of +160 mb (Stone, IAEA, INDC(NDS)-0833, 2021). A site's number counts its element's sites in the structure's order.", "The isomer shift is against α-iron, at room temperature, from the density at the nucleus by a straight line that is fitted to the measured shifts of 37 sites.", "Where the asymmetry is near 1, the signs and Vzz's axis say little.", "The remaining notes are on the crystal's structure and ground state.", "In a crystal of molecules, the gap in r²SCAN+rVV10 was typically 35 to 45% narrower than by G₀W₀ in our tests."], "values": {"sites": {"Fe1": {"isomer_shift_mm_per_s": -0.18, "quadrupole_splitting_mm_per_s": -1.1, "Vzz_1e21_V_per_m2": -5.99, "asymmetry": 0.81, "Vzz_axis": "towards a neighbouring C"}, "Fe2": {"isomer_shift_mm_per_s": -0.18, "quadrupole_splitting_mm_per_s": -0.99, "Vzz_1e21_V_per_m2": -5.25, "asymmetry": 0.91, "Vzz_axis": "at 13° to its shortest bond (to C)"}}, "mean_isomer_shift_mm_per_s": -0.18}, "structure": {"cell": {"a": 6.408, "b": 7.492, "c": 11.626, "alpha": 85.58, "beta": 74.52, "gamma": 77.53}, "sites": [["Fe", "2i", 0.135, 0.0032, 0.2306], ["Fe", "2i", 0.2942, 0.668, 0.2719], ["C", "2i", 0.0456, 0.5927, 0.3325], ["C", "2i", 0.092, 0.21, 0.1488], ["C", "2i", 0.1379, 0.0201, 0.7046], ["C", "2i", 0.163, 0.0979, 0.3575], ["C", "2i", 0.3453, 0.7009, 0.4096], ["C", "2i", 0.467, 0.4518, 0.2388], ["O", "2i", 0.0607, 0.3482, 0.0995], ["O", "2i", 0.116, 0.4591, 0.6313], ["O", "2i", 0.1775, 0.1634, 0.4403], ["O", "2i", 0.3157, 0.0388, 0.6625], ["O", "2i", 0.3782, 0.7223, 0.4991], ["O", "2i", 0.4249, 0.691, 0.7825], ["Se", "2i", 0.2347, 0.774, 0.0828], ["Se", "2i", 0.5059, 0.8634, 0.147]], "relaxed_in": "r²SCAN+rVV10", "starting_structure": "a measured one from the Crystallography Open Database"}, "ground_state": {"method": "r²SCAN+rVV10", "program": "dft", "energy_above_hull_meV_per_atom": 285, "magnetic_order": "none"}, "notes_on_the_results": {"notes": ["By Löwdin's projections, Fe1's d orbitals hold 6.93 electrons, and dxy + dx²−y² − (dxz + dyz)/2 − dz² is −0.15, with z along the axis of Vzz; Fe2's d orbitals hold 6.93 electrons, and dxy + dx²−y² − (dxz + dyz)/2 − dz² is −0.13, with z along the axis of Vzz. These counts move charge from anions to cations, so they compare only between sites with like neighbours, and to about 0.03 electron. A positive imbalance makes Vzz more positive, but uneven p orbitals, which aren't counted, often outweigh it.", "The remaining notes are on the crystal's structure and ground state.", "Its volume ends 7% smaller than in the measured structure from which it began. The calculation leaves out thermal and zero-point expansion."]}, "run_times": {"this_property": ["r²SCAN+rVV10 single point with electric field gradients (32 atoms, 90 k-points): 17 s on 16 vCPUs (AMD EPYC).", "r²SCAN+rVV10 single point (32 atoms, 90 k-points): 82 s on 16 vCPUs (Intel Xeon).", "Together these used 26 vCPU-minutes."]}}